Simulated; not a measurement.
{"formula": "As2O3", "space_group": "P2_1/c", "property": "relaxed structure and ground state", "method": {"name": "PBEsol", "program": "VASP 6.6.1", "in_general": "The crystal is relaxed with density functional theory in VASP, a plane-wave PAW code, using PBEsol, a GGA functional, with spin. DFT starts from a learned potential's guess (PET-MAD or PET-OMat) where that lies near the starting structure, and from the starting structure too where the guess goes far. A few collinear magnetic orders are tried wherever a moment survives, and the relaxation keeps the starting symmetry unless such an order lowers it. All this is at 0 K, for perfectly ordered crystals, without zero-point energy, spin–orbit coupling, a Hubbard U or long-range dispersion forces. VASP gives the energies, forces and stresses, and our own optimiser moves the atoms and the cell, with the stress corrected for the finite cutoff."}, "values": {"volume_Å3_per_atom": 15.71, "density_g_per_cm3": 4.18, "formation_energy_eV_per_atom": -1.231, "band_gap_eV": 3.81, "least_direct_gap_eV": 3.9, "magnetic_order": "none"}, "structure": {"cell": {"a": 4.515, "b": 12.83, "c": 6.728, "beta": 126.27}, "sites": [["As", "4e", 0.1281, 0.1493, 0.1313], ["As", "4e", 0.2768, 0.0984, 0.7331], ["O", "4e", 0.0175, 0.5993, 0.6679], ["O", "4e", 0.1251, 0.2153, 0.5534], ["O", "4e", 0.3395, 0.6421, 0.4649]], "relaxed_in": "PBEsol", "starting_structure": "a measured one from the Crystallography Open Database", "before_relaxation": {"space_group": "P2_1/c", "cell": {"a": 4.53, "b": 12.99, "c": 6.698, "beta": 128.56}, "sites": [["As", "4e", 0.1459, 0.1496, 0.1416], ["As", "4e", 0.2846, 0.1017, 0.7423], ["O", "4e", 0.01, 0.6025, 0.6613], ["O", "4e", 0.1271, 0.219, 0.5647], ["O", "4e", 0.3156, 0.6381, 0.4608]]}}, "measured": ["Measured at an unlisted temperature: a = 4.530 Å, b = 12.990 Å, c = 6.698 Å and β = 128.56° (Pertlik, Monatshefte für Chemie - Chemical Monthly, 1978; COD 9009693). The relaxed volume is 1.9% larger. In the measured cell, the relaxed fractional coordinates put every atom within 0.11 Å of its measured place."], "notes_on_the_results": {"notes": ["Relaxed As₂O₃: space group P2_1/c, 20 atoms in the primitive cell, 15.71 Å³ per atom, 4.18 g/cm³", "Neighbours: As1 has 3 O (2 at 1.81 and 1 at 1.82 Å) [AsO₃ trigonal pyramid]. As2 has 3 O (1 at 1.79, 1 at 1.80 and 1 at 1.81 Å) [AsO₃ trigonal pyramid]. O1 has 2 As at 1.80 and 1.82 Å (123° apart). O2 has 2 As at 1.79 and 1.81 Å (132° apart). O3 has 2 As at 1.81 Å (124° apart).", "The strongest bonds, judged by their lengths, form layers, and the shortest contact between those is As–O at 3.26 Å.", "Formation energy: −1.231 eV per atom, from grey As (space group R-3m) and O₂ molecules.", "Magnetism: no moments survive from a start with parallel spins.", "Band gap (PBEsol): 3.81 eV, indirect, from a point near k = (0.1, 0.17, 0.02) to a point near k = (0.38, 0, −0.61). The least direct gap is 3.90 eV, at a point near k = (0.31, 0, −0.58). Here k is in the reciprocal axes of the conventional cell."]}, "run_times": {"this_calculation": ["VASP, PBEsol single point (20 atoms, 16 k-points, spin-polarised, light settings): 64 s on 32 vCPUs (Intel Xeon).", "The learned potential PET-OMat, finite-difference Hessian to precondition DFT's relaxation, 2 runs (20 atoms): 12 to 13 s each on 4 vCPUs (AMD EPYC).", "VASP, PBEsol relaxation, 2 runs (20 atoms): 3.0 min (72 k-points, 3 steps) and 3.6 min (16 k-points, 7 steps) on 32 vCPUs (Intel Xeon).", "VASP, PBEsol single point with band energies (20 atoms, 30 k-points, bands at 138 k-points): 2.8 min on 32 vCPUs (Intel Xeon).", "Together these used 5.6 vCPU-hours."]}}